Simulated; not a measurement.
{"formula": "Sr2Zn2O2SeS", "space_group": "P3m1", "property": "point defect", "of": {"defect": "La on Sr's site", "site": ["Sr", "1a", 0, 0, 0]}, "method": {"name": "HSE06 supercell at one k-point, with the atoms held where r²SCAN left them after a search in PBEsol, and corrected for its size", "program": "VASP 6.6.1, with our DFT code for the band gap and the permittivities, and pydefect 0.10.1 for the correction"}, "notes": ["Charges from +1 to −1 were calculated, in a supercell of 56 atoms whose images lie 10.5 Å apart. There, at one mean-value k-point, away from Γ, VASP relaxed eleven defect structures with PBEsol, and then, with r²SCAN, the best at each charge that the defect held. A relaxation stops, often at its first step in the second functional, once it is predicted to gain under 4 meV more in the first or 8 meV in the second, and that gain is counted. One that runs out of steps may have up to 50 meV left. The size correction (after Kumagai and Oba) uses a static permittivity of 9.2 to 10.9 by axis. Of two sites it is on the one that is lowest at a charge of +1, by 0.02 eV in PBEsol. Its other charges were started only there, and on another site its levels may differ.", "Only the nearest neighbours are listed, so longer bonds may be left out.", "The remaining notes are on the crystal's structure and ground state.", "The gap in r²SCAN is typically 20 to 30% too narrow, by our tests."], "caution": "Some of these results are doubtful; see the notes after them.", "values": {"host_band_gap_eV": 3.1, "stable_charges": [1, 0], "transition_levels": [{"charges": "+1/0", "above_valence_band_eV": 3.07, "below_conduction_band_eV": 0.03, "kind": "shallow donor"}]}, "structure": {"cell": {"a": 3.968, "c": 11.684}, "sites": [["Sr", "1a", 0, 0, 0], ["Sr", "1b", "1/3", "2/3", 0.4887], ["Zn", "1c", "2/3", "1/3", 0.2643], ["Zn", "1c", "2/3", "1/3", 0.7754], ["O", "1c", "2/3", "1/3", 0.4257], ["O", "1c", "2/3", "1/3", 0.9369], ["Se", "1a", 0, 0, 0.6931], ["S", "1b", "1/3", "2/3", 0.1945]], "relaxed_in": "r²SCAN", "starting_structure": "a calculated one from the Open Quantum Materials Database"}, "ground_state": {"method": "r²SCAN", "program": "our DFT code", "energy_above_hull_meV_per_atom": 3, "magnetic_order": "none"}, "notes_on_the_results": {"notes": ["VASP then ran HSE06 on two of the defect's structures and on the perfect cell, with the atoms held. Those are the states that were stable in r²SCAN or might become so, with any other spin that lay lowest in PBEsol but that neither of the two could hold, and the hybrid hasn't tested any other charge. The valence-band top is the perfect cell's highest level, moved by r²SCAN's step from its k-point to the true top, and the gap of 3.1 eV is HSE06's by our DFT code.", "As the Fermi level rises through the gap, the defect's charge goes from +1 to 0. (+1/0) is shallow: no deeper state of its electron was found, and a hydrogen-like model with a calculated band mass of 0.27 free-electron masses binds it by roughly 0.034 eV. No negative state was found to be stable in the gap.", "Counting from the valence-band top, the study from r²SCAN's energies, in the same gap, has (+1/0) shallow, about 0.034 eV from the conduction-band bottom by a hydrogen-like model.", "At a charge of +1, it has 3 O at 2.28 Å and 3 S at 3.23 Å, where Sr had 3 O at 2.41 Å and 3 S at 3.23 Å.", "In HSE06 some of the charge is in a band at a charge of 0, so that state is left out.", "Where La has a partly filled d or f shell, its levels are less sure, since its structures and spins come from semilocal functionals, and a hybrid too can misplace such a shell. At a charge of −1 the extra electrons spread widely from each of the search's usual starting structures that settled in PBEsol, whose conduction band lies too low. So three distorted starting structures were relaxed again at a k-point where that band lies 0.79 eV higher. The lowest structure that kept those electrons localised was relaxed in r²SCAN at the usual k-point, and kept them there too.", "These further numbers aren't settled. A state at a charge of 0 isn't counted, since some of the charge is in a band. If it is counted, then by HSE06's own states, at +1 and 0, (+1/0) lies 0.43 eV inside the conduction band. The energy of so spread an electron depends on the cell. At its one k-point, the perfect crystal's lowest empty level lies 0.75 eV above the conduction-band bottom, and the electron gains up to 0.12 eV by exchange with itself.", "A shallow level's depth isn't the hybrid's own, since the model takes its mass and permittivity from the study in r²SCAN. HSE06 often makes so wide a gap too narrow, by a few tenths of an eV or, in the widest, by over 2 eV, so levels may lie further from one edge or both than is given, and one just inside the true gap may be missed."], "on_the_method": {"known_error": "Twenty donors' levels were 0.13 eV from measured ones on average, but the eight deeper than 0.1 eV were 0.3 off and the worst 1.2."}}, "run_times": {"this_property": ["Our DFT code, r²SCAN single point (8 atoms, 72 k-points): 7 s on 4 vCPUs (AMD EPYC).", "Our DFT code, HSE06 single point (8 atoms, 72 k-points): 36 s on 16 vCPUs (AMD EPYC).", "Our DFT code, r²SCAN single point with band energies (8 atoms, 144 k-points, bands at 4 k-points): 7 s on 4 vCPUs (AMD EPYC).", "Our DFT code, r²SCAN DFPT Γ-point phonons, permittivity and Born charges with their ground state (8 atoms, 144 k-points, further k-points of its own for the field's response): 40 s on 16 vCPUs (AMD EPYC).", "pydefect, finite-size charge corrections, 15 runs: 2 to 3 s each on 4 vCPUs, summing to 34 s.", "Its runs, timed or not, include those on the perfect crystal, and the semilocal search for the defect's structures."]}}